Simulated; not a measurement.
{"formula": "CdP2O6", "space_group": "Pbca", "property": "Bader charges", "method": {"name": "r²SCAN, with Bader's analysis of the density", "program": "our DFT code", "known_error": "In our tests on over 100 crystals, our DFT code's and VASP's mean charges of an element differed by 0.01 e in the median, and by about 0.3 e at most, in perchlorates, where our DFT code's match a calculation with all the electrons."}, "notes": ["Sites are numbered by element in the order of the structure's list, and are given only where an element's atoms differ by 0.05 e or more.", "A Bader charge is not an oxidation state: in a salt it's usually smaller, and in an alloy it also counts how the atoms share the space.", "Our own script averages the atoms' charges, and gives any maximum of the density on a bond between two like atoms of a non-metal or metalloid to those atoms.", "The remaining notes are on the crystal's structure and ground state.", "The gap in r²SCAN is typically 20 to 30% too narrow, by our tests."], "values": {"mean_charges_e": {"Cd": 1.48, "P": 3.88, "O": -1.54}, "charges_of_unlike_sites_e": {"O1": -1.52, "O2": -1.51, "O3": -1.5, "O4": -1.6, "O5": -1.59, "O6": -1.51}, "mean_basin_volumes_Å3": {"Cd": 15.0, "P": 2.9, "O": 15.8}}, "structure": {"cell": {"a": 7.043, "b": 9.642, "c": 13.689}, "sites": [["Cd", "8c", 0.0515, 0.008, 0.2063], ["P", "8c", 0.0838, 0.6988, 0.097], ["P", "8c", 0.1855, 0.7107, 0.8938], ["O", "8c", 0.0157, 0.7039, 0.3722], ["O", "8c", 0.1375, 0.6529, 0.6032], ["O", "8c", 0.1405, 0.598, 0.1757], ["O", "8c", 0.1422, 0.1845, 0.4121], ["O", "8c", 0.1584, 0.6341, 0.9968], ["O", "8c", 0.2439, 0.6002, 0.8223]], "relaxed_in": "r²SCAN", "starting_structure": "a calculated one from the Materials Project"}, "ground_state": {"method": "r²SCAN", "program": "our DFT code", "energy_above_hull_meV_per_atom": 0, "magnetic_order": "none"}, "run_times": {"this_property": ["Our DFT code, r²SCAN single point with Bader charges (72 atoms, 48 k-points): 84 s on 16 vCPUs (Intel Xeon)."]}}